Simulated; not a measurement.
{"formula": "Y3PtIn3Ge2", "space_group": "P-62m", "property": "Bader charges", "method": {"name": "r²SCAN, with Bader's analysis of the density", "program": "our DFT code", "known_error": "In our tests on over 100 crystals, our DFT code's and VASP's mean charges of an element differed by 0.01 e in the median, and by about 0.3 e at most, in perchlorates, where our DFT code's match a calculation with all the electrons."}, "notes": ["A Bader charge is not an oxidation state: in a salt it's usually smaller, and in an alloy it also counts how the atoms share the space.", "Our own script averages the atoms' charges, and gives any maximum of the density on a bond between two like atoms of a non-metal or metalloid to those atoms.", "Electrons between the atoms, as in an electride, count as an atom's unless the density has a maximum there.", "The values leave out spin–orbit coupling."], "structure": {"cell": {"a": 7.319, "c": 4.313}, "sites": [["Y", "3f", 0.4072, 0, 0], ["Pt", "1a", 0, 0, 0], ["In", "3g", 0.7555, 0, 0.5], ["Ge", "2d", "1/3", "2/3", 0.5]], "relaxed_in": "r²SCAN", "starting_structure": "a calculated one from the Alexandria database"}, "values": {"mean_charges_e": {"Y": 1.61, "Pt": -1.72, "In": 0.0, "Ge": -1.56}, "mean_basin_volumes_Å3": {"Y": 16.8, "Pt": 26.1, "In": 22.3, "Ge": 28.4}}, "ground_state": {"method": "r²SCAN", "program": "our DFT code", "energy_above_hull_meV_per_atom": 12, "magnetic_order": "none"}, "run_times": {"this_property": ["Our DFT code, r²SCAN single point with Bader charges (9 atoms, 588 k-points): 25 s on 4 vCPUs (AMD EPYC)."]}}